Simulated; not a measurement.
{"formula": "Ca4AgAl", "space_group": "P4/mmm", "property": "relaxed structure and formation energy", "method": {"name": "r²SCAN", "program": "dft", "known_error": "On alloys and other crystals with few anions or none in our tests, it missed measured formation enthalpies by 0.05 eV per atom and volumes by 1.5% on average. Its competing phases and elements may have used any of our builds. Put on one zero, their energies agreed within 0.13 meV per atom in nine of ten, but about one magnetic run in fifty ended in another state."}, "notes": ["A learned potential took the relaxation's first steps, and DFT finished it. No distortion of lower symmetry was looked for, except any that an order of spins or orbitals brings, so the crystal may be unstable against one.", "The hull is built from a list of measured and predicted phases of these elements, in the same method. Most of those were relaxed by a learned potential and then loosely by DFT, which in a few left the potential's cell as it was.", "In our tests the cohesive energies of 22 transition metals missed by 0.4 eV per atom on average, and a compound carries its elements' errors in proportion.", "The states at the Fermi level are averaged over about 0.1 eV.", "A label such as Ca1 counts that element's sites, in the structure's order.", "The formation energy is relative to fcc Ca, fcc Ag and fcc Al.", "Our list of phases has no other structure of this formula, so none was compared."], "values": {"formation_energy_eV_per_atom": -0.173, "energy_above_hull_meV_per_atom": 52, "cohesive_energy_eV_per_atom": 2.64, "band_gap_eV": 0.0, "states_at_fermi_level_per_eV_per_atom": 0.86, "unenhanced_sommerfeld_coefficient_mJ_per_K2_per_mol_of_atoms": 2.03, "density_g_per_cm3": 2.63, "volume_Å3_per_atom": 31.05, "magnetic_order": "none", "dimensions_of_bonding": 3, "is_polar": false, "nearest_neighbours_Å": {"Ca–Ag": 3.18, "Ca–Al": 3.22}, "neighbours": {"Ca1": "4 Al at 3.22 Å and 9 Ca (4 at 3.71, 1 at 3.75 and 4 at 4.06 Å)", "Ca2": "4 Ag at 3.18 Å and 9 Ca (1 at 3.61, 4 at 3.71 and 4 at 4.06 Å)", "Ag": "8 Ca at 3.18 Å and 4 Ag at 3.71 Å", "Al": "8 Ca at 3.22 Å [cube]"}, "shortest_distances_of_other_pairs_Å": {"Al–Al": 3.71}, "lowest_mixture_of_other_formulas": [{"formula": "Ca5Ag2Al", "space_group": "I4/mcm", "share_of_atoms": 0.444, "formation_energy_eV_per_atom": -0.252, "structure_is_from": "Alexandria"}, {"formula": "Ca8Al3", "space_group": "P-1", "share_of_atoms": 0.407, "formation_energy_eV_per_atom": -0.185, "structure_is_from": "the Materials Project"}, {"formula": "Ca5Ag3", "space_group": "I4/mcm", "share_of_atoms": 0.148, "formation_energy_eV_per_atom": -0.257, "structure_is_from": "the Materials Project"}], "energy_above_that_mixture_meV_per_atom": 52}, "structure": {"cell": {"a": 3.707, "c": 13.562}, "sites": [["Ca", "2g", 0, 0, 0.3619], ["Ca", "2h", 0.5, 0.5, 0.1331], ["Ag", "1a", 0, 0, 0], ["Al", "1d", 0.5, 0.5, 0.5]], "relaxed_in": "r²SCAN", "before_relaxation": {"source": "a calculated one from the Alexandria database", "space_group": "P4/mmm", "cell": {"a": 3.78, "c": 12.939}, "sites": [["Ca", "2g", 0, 0, 0.3611], ["Ca", "2h", 0.5, 0.5, 0.1375], ["Ag", "1a", 0, 0, 0], ["Al", "1d", 0.5, 0.5, 0.5]]}}, "notes_on_the_results": {"notes": ["No lower state came from starting with parallel or opposed spins. The first, coarse run had moments, which died in the relaxation."]}, "run_times": {"relaxation_and_ground_state": ["The learned potential PET-MAD, first guess at the structure, which DFT may not use (6 atoms): 17 s on 4 vCPUs (Intel Xeon).", "r²SCAN single point, 10 runs: from 7 s (6 atoms, 200 k-points, light settings) to 50 s (12 atoms, 100 k-points, spin-polarised, light settings) on 4 vCPUs (AMD EPYC), summing to 3.6 min.", "r²SCAN relaxation, 2 runs (6 atoms): 11 s (484 k-points, 5 steps) and 19 s (196 k-points, spin-polarised, 7 steps) on 16 vCPUs (AMD EPYC).", "r²SCAN single point with band energies (6 atoms, 256 k-points, bands at 141 k-points): 15 s on 4 vCPUs (AMD EPYC).", "Together these used 25 vCPU-minutes."]}}